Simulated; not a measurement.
{"formula": "LaSbAs2", "space_group": "Cm", "property": "band gap", "method": {"name": "HSE06, without phonons or spin–orbit coupling, but for the values that name the coupling", "program": "dft", "known_error": "In our tests HSE06 closed several narrow gaps, of up to 0.3 eV, and an optical one of 0.75 eV. A zero can also be false where the real crystal has a lower symmetry."}, "caution": "The crystal's structure or ground state is in some doubt; see the notes after the results.", "structure": {"cell": {"a": 11.55, "b": 4.105, "c": 4.436, "beta": 92.08}, "sites": [["La", "2a", 0, 0, 0], ["Sb", "2a", 0.2308, 0, 0.546], ["As", "2a", 0.452, 0, 0.4962], ["As", "2a", 0.7192, 0, 0.9602]], "relaxed_in": "r²SCAN+rVV10", "starting_structure": "a calculated one from the Alexandria database"}, "values": {"band_gap_eV": 0.0, "band_gap_with_spin_orbit_eV": 0.0}, "ground_state": {"method": "r²SCAN+rVV10", "program": "dft", "energy_above_hull_meV_per_atom": 21, "band_gap_eV": 0.0, "band_gap_with_spin_orbit_eV": 0.0, "magnetic_order": "none"}, "notes_on_the_results": {"notes": ["The valence and conduction bands overlap, by at least 0.07 eV.", "When HSE06 is made self-consistent with spin–orbit coupling, any gap is still under 0.05 eV.", "The remaining notes are on the crystal's structure and ground state.", "The ground state's bands, in r²SCAN+rVV10, touch or overlap only slightly, and that functional can close a real gap."]}, "run_times": {"this_property": ["HSE06 single point with band energies (4 atoms, 144 k-points, bands at 8 k-points): 31 s on 16 vCPUs (AMD EPYC).", "HSE06+SOC single point with band energies (4 atoms, 144 k-points, bands at 3 k-points): 2.9 min on 16 vCPUs (AMD EPYC).", "Together these used 54 vCPU-minutes."]}}